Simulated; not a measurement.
{"formula": "Sc4SbPSe2", "space_group": "P2/m", "property": "Bader charges", "method": {"name": "r²SCAN, with Bader's analysis of the density", "program": "our DFT code", "known_error": "In our tests on over 100 crystals, our DFT code's and VASP's mean charges of an element differed by 0.01 e in the median, and by about 0.3 e at most, in perchlorates, where our DFT code's match a calculation with all the electrons."}, "notes": ["Sites are numbered by element in the order of the structure's list, and are given only where an element's atoms differ by 0.05 e or more.", "A Bader charge is not an oxidation state: in a salt it's usually smaller, and in an alloy it also counts how the atoms share the space.", "Our own script averages the atoms' charges, and gives any maximum of the density on a bond between two like atoms of a non-metal or metalloid to those atoms.", "Electrons between the atoms, as in an electride, count as an atom's unless the density has a maximum there.", "The values leave out spin–orbit coupling."], "structure": {"cell": {"a": 6.779, "b": 3.893, "c": 6.84, "beta": 109.23}, "sites": [["Sc", "2m", 0.2345, 0, 0.7267], ["Sc", "2n", 0.2474, 0.5, 0.2707], ["Sb", "1a", 0, 0, 0], ["P", "1f", 0, 0.5, 0.5], ["Se", "1e", 0.5, 0.5, 0], ["Se", "1g", 0.5, 0, 0.5]], "relaxed_in": "r²SCAN", "starting_structure": "a calculated one from the Alexandria database"}, "values": {"mean_charges_e": {"Sc": 1.63, "Sb": -1.61, "P": -1.96, "Se": -1.47}, "charges_of_unlike_sites_e": {"Se1": -1.42, "Se2": -1.52}, "mean_basin_volumes_Å3": {"Sc": 11.5, "Sb": 34.8, "P": 29.0, "Se": 30.4}}, "ground_state": {"method": "r²SCAN", "program": "our DFT code", "energy_above_hull_meV_per_atom": 58, "magnetic_order": "none"}, "run_times": {"this_property": ["Our DFT code, r²SCAN single point with Bader charges (8 atoms, 540 k-points): 12 s on 16 vCPUs (AMD EPYC)."]}}